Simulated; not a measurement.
{"formula": "BaLa2CuS4", "space_group": "Cmcm", "property": "electric field gradients and quadrupole couplings", "method": {"name": "r²SCAN+rVV10", "program": "dft", "known_error": "In our tests on 74 crystals, 83 quadrupole couplings of various elements lay typically 10% from the measured ones, and within 25% four times in five, though small ones can be far off."}, "notes": ["The gradients are for atoms at rest. Vzz is the tensor's principal value of largest size. A coupling is the size of eQVzz/h, for the isotope's tabulated quadrupole moment Q (Stone, IAEA, INDC(NDS)-0833, 2021). A site's number counts its element's sites in the structure's order."], "caution": "Some of these results are doubtful; see the notes after them.", "values": {"sites": {"Ba": {"Vzz_1e21_V_per_m2": 4.26, "asymmetry": 0.09, "isotope": "137Ba", "quadrupole_coupling_size_MHz": 24.3, "highest_NQR_line_MHz": 12.2}, "La": {"Vzz_1e21_V_per_m2": 3.21, "asymmetry": 0.0, "isotope": "139La", "quadrupole_coupling_size_MHz": 16.0, "highest_NQR_line_MHz": 3.43}, "Cu": {"Vzz_1e21_V_per_m2": -0.59, "asymmetry": 0.79, "Vzz_axis": "along a", "isotope": "63Cu", "quadrupole_coupling_size_MHz": 3.16, "highest_NQR_line_MHz": 1.74}, "S1": {"Vzz_1e21_V_per_m2": 3.35, "asymmetry": 0.13, "isotope": "33S", "quadrupole_coupling_size_MHz": 5.62, "highest_NQR_line_MHz": 2.82}, "S2": {"Vzz_1e21_V_per_m2": 6.24, "asymmetry": 0.83, "isotope": "33S", "quadrupole_coupling_size_MHz": 10.5, "highest_NQR_line_MHz": 5.8}, "S3": {"Vzz_1e21_V_per_m2": 3.51, "asymmetry": 0.07, "isotope": "33S", "quadrupole_coupling_size_MHz": 5.89, "highest_NQR_line_MHz": 2.95}}}, "structure": {"cell": {"a": 4.104, "b": 13.8, "c": 14.123}, "sites": [["Ba", "4c", 0, 0.1081, 0.25], ["La", "8f", 0, 0.3685, 0.0575], ["Cu", "4c", 0, 0.839, 0.25], ["S", "4a", 0, 0, 0], ["S", "4c", 0, 0.4307, 0.25], ["S", "8f", 0, 0.2697, 0.6233]], "relaxed_in": "r²SCAN+rVV10", "starting_structure": "a calculated one from the Alexandria database"}, "ground_state": {"method": "r²SCAN+rVV10", "program": "dft", "energy_above_hull_meV_per_atom": 116, "magnetic_order": "none"}, "notes_on_the_results": {"notes": ["By Löwdin's projections, Cu's d orbitals hold 9.77 electrons, and dxy + dx²−y² − (dxz + dyz)/2 − dz² is −0.02, with z along the axis of Vzz. These counts move charge from anions to cations, so they compare only between sites with like neighbours, and to about 0.03 electron. A positive imbalance makes Vzz more positive, but uneven p orbitals, which aren't counted, often outweigh it.", "At Ba, La, S1, S2 and S3, a coarser mesh of k-points may change the gradient by up to a quarter, or by 0.04 × 10²¹ V/m² where it is small.", "Where the asymmetry is near 1, Vzz's sign and axis say little."]}, "run_times": {"this_property": ["r²SCAN+rVV10 single point with electric field gradients, 2 runs (16 atoms): 17 s (240 k-points) and 73 s (576 k-points) on 16 vCPUs.", "r²SCAN+rVV10 single point (16 atoms, 240 k-points): 17 s on 16 vCPUs (AMD EPYC).", "Together these used 29 vCPU-minutes."]}}